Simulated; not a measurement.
{"material": "hydrogenated amorphous silicon, with 10% H", "defect": "electrons trapped by the film itself", "method": "These results are calculated by density functional theory, in the hybrid HSE06 unless a key names another functional. The film is modelled by 6 periodic cells, with no surface, which were chosen from 20 for a low energy, a wide gap and few dangling bonds. First learned NEP potentials quenched them from the melt at about 20 K/ps and a chosen density, with springs against gas molecules, and the learned PET-MAD-S 1.6 annealed those. r²SCAN then aged each by keeping whichever of over 100 local disturbances lowered it, and r²SCAN+rVV10 relaxed it to zero stress. Plain r²SCAN then relaxed its atoms once more. Each site is one cell, with the deepest trap that was found in it at each charge. A plane-wave PAW code relaxed each charge at fixed volume and spin, first in r²SCAN (500 eV) from distorted starts and from the neighbouring charges' structures, and then in HSE06 (450 eV) from the best of those, at Γ. Spin–orbit coupling and zero-point motion are left out. Charged cells have Kumagai and Oba's correction, and vertical levels that of Gake et al., both in our own code, with the film's dielectric constants from perturbation theory in r²SCAN, at Γ in one to three of its cells.", "known_error": "The cell's size and the search weren't tested for this film. In oxides and nitrides each moved a site's level in HSE06 by about 0.2 eV. Three of its six cells have a three-fold Si of their own, and HSE06 gaps about 0.35 eV narrower. A state with no unpaired electron may hold its pair away from any added defect.", "check_against_measurements": "Only one quantity was checked in this film. In HSE06, the U of the dangling bond that an H vacancy leaves was 0.15 eV, with a standard deviation of 0.24 over four sites, against about 0.3 from spin resonance.", "definitions": "A level is the Fermi level at which two relaxed charges are equal in energy, whatever barrier lies between them. A vertical level keeps the atoms of its first charge, and has no attraction between electron and hole. Each method's edges are its own highest filled and lowest empty levels of the same cell with nothing added. They can be tail states, and they and the film's own traps can lie on the miscoordinated atoms that a fast quench leaves. U is the level at which a charge gains an electron less that at which it loses one. A carrier counts as spread if under about half of it lies in a sphere of 15 atoms' volume. So small a cell can't hold a shallow, hydrogen-like state. A state with no unpaired electron is spin-restricted. Each method has its own state of each charge, which is the lowest that it found, except that one with a spread carrier has to be 0.7 eV lower to count. Charges that weren't tried can be lower, as the film itself can trap further carriers. A bond is any contact within 0.45 Å of the covalent radii's sum that no third atom bridges at over 80°. An atom's spin or share is that in its Voronoi cell.", "charges_tried": ["0", "−1"], "charges_left_out_as_too_large_for_the_cell": ["−2"], "site": "5 of 6", "the_host_cells_atoms_by_number_of_bonds_in_r2scan": {"H": {"1": 12}, "Si": {"3": 1, "4": 106, "5": 1}}, "structure_before_relaxing_made_from_the_r2scan_host": {"lattice_angstrom": [[13.289, -0.41, 0.07], [-0.408, 13.061, -0.12], [0.064, -0.12, 13.459]], "positions_angstrom": {"H1": [0.92, 12.15, 8.33], "H2": [3.0, 4.21, 9.31], "H3": [9.63, 5.0, 11.78], "H4": [0.86, 3.6, 13.05], "H5": [11.74, 1.83, 8.93], "H6": [11.83, 2.05, 11.82], "H7": [0.77, 6.17, 9.59], "H8": [0.85, 1.48, 10.81], "H9": [3.33, 2.44, 10.05], "H10": [11.16, 5.35, 10.04], "H11": [0.35, 5.27, 11.83], "H12": [3.0, 11.36, 5.06], "Si13": [6.72, 2.69, 8.88], "Si14": [4.73, 8.45, 5.48], "Si15": [6.26, 8.57, 7.41], "Si16": [3.69, 9.03, 10.48], "Si17": [0.02, 11.87, 4.7], "Si18": [6.1, 4.91, 9.36], "Si19": [6.23, 1.63, 10.94], "Si20": [4.79, 6.2, 4.81], "Si21": [0.83, 7.3, 8.61], "Si22": [3.54, 5.22, 6.59], "Si23": [11.58, 8.38, 2.52], "Si24": [7.17, 3.0, 12.63], "Si25": [5.26, 10.06, 3.84], "Si26": [8.74, 13.06, 8.74], "Si27": [3.46, 10.77, 12.05], "Si28": [10.95, 6.82, 10.23], "Si29": [3.22, 6.07, 3.03], "Si30": [8.81, 0.18, 5.26], "Si31": [12.29, 11.23, 10.56], "Si32": [6.67, 10.44, 10.85], "Si33": [12.85, 6.5, 3.02], "Si34": [0.88, 10.17, 6.01], "Si35": [1.49, 0.6, 3.78], "Si36": [8.91, 6.66, 0.79], "Si37": [6.63, 12.68, 0.47], "Si38": [10.22, 11.22, 11.65], "Si39": [10.73, 11.73, 2.19], "Si40": [4.34, 8.36, 0.39], "Si41": [9.16, 11.24, 3.93], "Si42": [7.21, -0.37, 11.72], "Si43": [2.29, 8.46, 5.32], "Si44": [10.36, 1.97, 12.1], "Si45": [12.63, 10.41, 2.84], "Si46": [1.47, 3.21, 0.82], "Si47": [1.68, 7.84, 3.13], "Si48": [12.64, 4.8, 1.45], "Si49": [10.46, 1.79, 8.16], "Si50": [3.73, 0.52, 3.23], "Si51": [3.94, 1.64, 11.14], "Si52": [1.34, 1.83, 5.82], "Si53": [9.91, 9.66, 5.52], "Si54": [3.87, 5.36, 8.93], "Si55": [11.21, 6.06, 4.71], "Si56": [7.3, 2.13, 5.04], "Si57": [7.43, 6.67, 8.42], "Si58": [10.15, 4.23, 3.78], "Si59": [1.07, 12.78, 13.44], "Si60": [2.14, 4.02, 2.91], "Si61": [1.38, 10.47, 13.14], "Si62": [9.88, 2.32, 0.93], "Si63": [3.85, 10.07, 1.95], "Si64": [11.53, 2.36, 4.1], "Si65": [3.88, 11.75, 8.45], "Si66": [1.11, 0.07, 11.23], "Si67": [1.47, 9.9, 1.92], "Si68": [2.67, 6.75, 12.96], "Si69": [8.0, 10.04, 6.81], "Si70": [10.86, 1.13, 5.97], "Si71": [11.23, 5.61, 7.04], "Si72": [4.52, 11.75, 0.45], "Si73": [7.94, 7.35, 2.86], "Si74": [1.57, 9.24, 9.6], "Si75": [4.06, 2.77, 3.67], "Si76": [8.72, 7.47, 10.32], "Si77": [8.95, 5.13, 7.34], "Si78": [5.8, 5.7, 11.53], "Si79": [3.56, 2.59, -0.17], "Si80": [3.58, 2.92, 6.02], "Si81": [7.44, 9.78, 2.98], "Si82": [0.07, 9.74, 11.33], "Si83": [12.12, 7.52, 12.15], "Si84": [11.76, 11.26, 8.22], "Si85": [5.45, -0.22, 6.87], "Si86": [4.28, 12.04, 4.65], "Si87": [9.88, -2.17, 8.56], "Si88": [1.74, 10.95, 7.99], "Si89": [2.93, 12.52, 10.54], "Si90": [6.81, 5.42, 3.86], "Si91": [7.3, 12.29, 6.99], "Si92": [4.3, 6.09, 1.0], "Si93": [11.44, 1.03, 2.16], "Si94": [9.89, 7.86, 4.07], "Si95": [8.94, 3.41, 8.92], "Si96": [5.25, 9.93, 9.06], "Si97": [8.31, 4.24, 5.24], "Si98": [0.28, 6.27, 12.95], "Si99": [5.25, 4.21, 13.22], "Si100": [12.75, -0.21, 6.55], "Si101": [5.68, 2.06, 6.81], "Si102": [0.4, 3.54, 4.52], "Si103": [11.95, 9.39, 6.87], "Si104": [9.93, 10.44, 13.8], "Si105": [0.44, 1.27, 1.67], "Si106": [10.6, 8.31, 0.42], "Si107": [13.11, 4.97, 5.88], "Si108": [7.58, 10.55, 0.78], "Si109": [11.93, 7.47, 8.2], "Si110": [9.4, 0.06, 11.2], "Si111": [1.64, 6.59, 6.55], "Si112": [3.82, 6.79, 10.9], "Si113": [7.54, 1.91, 1.18], "Si114": [6.37, 3.11, 3.04], "Si115": [9.05, 3.71, 11.31], "Si116": [8.88, 9.81, 10.37], "Si117": [3.58, 0.5, 0.88], "Si118": [6.41, 9.03, 12.77], "Si119": [10.24, 4.65, 1.44], "Si120": [7.58, 7.01, 12.36]}}, "gap_in_hse06_ev": 1.29, "gap_in_r2scan_ev": 0.9, "levels": [{"charges": "0/−1", "above_valence_edge_in_hse06_ev": 1.0, "below_conduction_edge_in_hse06_ev": 0.29, "above_valence_edge_in_r2scan_ev": 0.74}], "vertical_levels": [{"from_charge": "−1", "to_charge": "0", "above_valence_edge_in_hse06_ev": 0.42, "below_conduction_edge_in_hse06_ev": 0.87}], "states_in_hse06": [{"charge": "0", "unpaired_electrons": 0, "lowest_of_the_charges_tried_at_fermi_levels": "below 1.00 eV", "unpaired_electrons_tried_in_either_method": [0], "starts": {"HSE06": 1, "r²SCAN": 2}, "largest_force_ev_per_angstrom": 0.036}, {"charge": "−1", "unpaired_electrons": 1, "carriers": "bound", "lowest_of_the_charges_tried_at_fermi_levels": "above 1.00 eV", "correction_included_in_hse06_ev": 0.1, "atoms_with_most_spin": [{"atom": "Si107", "spin": 0.5, "bonds": "Si at 2.30, Si at 2.32, Si at 2.33 Å"}], "unpaired_electrons_tried_in_either_method": [1], "starts": {"HSE06": 6, "r²SCAN": 11}, "largest_force_ev_per_angstrom": 0.027, "relaxed_positions_of_atoms_that_moved_over_0.15_angstrom": {"Si107": [13.21, 4.53, 6.46]}}], "converged_relaxations_on_16_vcpus": {"HSE06": {"count": 7, "median_seconds": 220, "longest_seconds": 295}, "r²SCAN": {"count": 13, "median_seconds": 41, "longest_seconds": 70}}}